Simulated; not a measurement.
{"formula": "Ba2HgS3", "space_group": "Pnma", "property": "relaxed structure and formation energy", "method": {"name": "r²SCAN+rVV10", "program": "dft", "known_error": "On compounds with a large volume per atom in our tests, it missed measured formation enthalpies by 0.06 eV per atom and volumes by 1.7% on average. Its competing phases and elements may have used one too. Put on one zero, their energies agreed within 0.13 meV per atom in nine of ten, but about one magnetic run in fifty ended in another state."}, "notes": ["A learned potential took the relaxation's first steps, and DFT finished it. No distortion of lower symmetry was looked for, except any that an order of spins or orbitals brings, so the crystal may be unstable against one.", "The values with spin–orbit coupling rest on a further run, with no atom moved. All the others leave it out.", "The hull is built from a list of measured and predicted phases of these elements, in the same method. Most of those were relaxed by a learned potential and then loosely by DFT, which in a few left the potential's cell as it was.", "A label such as Ba1 counts that element's sites, in the structure's order.", "Our list of phases has no other structure of this formula, so none was compared.", "The gap in r²SCAN+rVV10 is typically 20 to 30% too narrow, by our tests."], "values": {"formation_energy_eV_per_atom": -1.758, "energy_above_hull_meV_per_atom": 0, "cohesive_energy_eV_per_atom": 4.16, "band_gap_eV": 1.78, "gap_is_direct": true, "least_direct_gap_eV": 1.78, "density_g_per_cm3": 5.67, "volume_Å3_per_atom": 27.91, "magnetic_order": "none", "formation_energy_with_spin_orbit_eV_per_atom": -1.765, "band_gap_with_spin_orbit_eV": 1.76, "least_direct_gap_with_spin_orbit_eV": 1.76, "dimensions_of_bonding": 3, "is_polar": false, "nearest_neighbours_Å": {"Hg–S": 2.55, "Ba–S": 3.11}, "neighbours": {"Ba1": "7 S (4 at 3.21 and 3 at 3.31 Å)", "Ba2": "7 S at 3.11 to 3.39 Å", "Hg": "4 S (1 at 2.55, 1 at 2.57 and 2 at 2.58 Å) [HgS₄ tetrahedron, angles 101 to 115°]", "S1": "2 Hg at 2.58 Å (115° apart) and 4 Ba (2 at 3.23, 1 at 3.31 and 1 at 3.39 Å)", "S2": "1 Hg at 2.57 Å and 5 Ba (1 at 3.18 and 4 at 3.21 Å)", "S3": "1 Hg at 2.55 Å and 5 Ba (2 at 3.11, 1 at 3.23 and 2 at 3.31 Å)"}, "shortest_distances_of_other_pairs_Å": {"Ba–Hg": 3.73}, "lowest_mixture_of_other_formulas": [{"formula": "BaHgS2", "space_group": "Pmc2_1", "share_of_atoms": 0.667, "formation_energy_eV_per_atom": -1.403, "structure_is_from": "the Materials Project"}, {"formula": "BaS", "space_group": "Fm-3m", "share_of_atoms": 0.333, "formation_energy_eV_per_atom": -2.448, "structure_is_from": "the Materials Project"}], "energy_above_that_mixture_meV_per_atom": -7}, "measured": ["Measured: density 5.59 g/cm³ (measured density).", "Measured: density 5.65 g/cm³ (orthorhombic, X-ray density)."], "structure": {"cell": {"a": 8.92, "b": 4.35, "c": 17.266}, "sites": [["Ba", "4c", 0.076, 0.25, 0.2149], ["Ba", "4c", 0.2411, 0.25, 0.9602], ["Hg", "4c", 0.1242, 0.25, 0.6329], ["S", "4c", 0.015, 0.25, 0.404], ["S", "4c", 0.189, 0.25, 0.7778], ["S", "4c", 0.3845, 0.25, 0.5717]], "relaxed_in": "r²SCAN+rVV10", "before_relaxation": {"source": "a calculated one from the Materials Project", "space_group": "Pnma", "cell": {"a": 9.024, "b": 4.393, "c": 17.47}, "sites": [["Ba", "4c", 0.0782, 0.25, 0.2155], ["Ba", "4c", 0.2404, 0.25, 0.9603], ["Hg", "4c", 0.1239, 0.25, 0.633], ["S", "4c", 0.015, 0.25, 0.4038], ["S", "4c", 0.1858, 0.25, 0.7773], ["S", "4c", 0.3822, 0.25, 0.5723]]}}, "notes_on_the_results": {"notes": ["Through its 7 S, Ba1 shares faces with 2 Ba, edges with 7 Ba and 4 Hg, and corners with 7 Ba. Through its 7 S, Ba2 shares edges with 11 Ba and 3 Hg, and corners with 3 Ba and 4 Hg. Through its 4 S, Hg shares edges with 7 Ba, and corners with 4 Ba and 2 Hg (Hg–S–Hg 115°).", "The formation energy is relative to bcc Ba, solid Hg and orthorhombic S₈.", "The relaxed crystal is itself among the listed phases, one from the Materials Project, and the Materials Project or the COD lists a sample in its space group.", "No moments survive from a start with parallel spins.", "The band gap is direct, at Γ."]}, "run_times": {"relaxation_and_ground_state": ["r²SCAN+rVV10 single point, 2 runs (24 atoms): 14 s (72 k-points) and 16 s (16 k-points, spin-polarised) on 16 vCPUs (AMD EPYC).", "r²SCAN+rVV10 single point (24 atoms, 12 k-points): 18 s on 4 vCPUs (AMD EPYC).", "r²SCAN+rVV10 relaxation (24 atoms, 16 k-points, 5 steps): 32 s on 16 vCPUs (AMD EPYC).", "r²SCAN+rVV10 single point with band energies (24 atoms, 16 k-points, bands at 32 k-points): 15 s on 16 vCPUs (AMD EPYC).", "r²SCAN+rVV10 single point with band energies (24 atoms, 16 k-points, bands at 4 k-points): 22 s on 4 vCPUs (AMD EPYC).", "r²SCAN+rVV10+SOC single point with band energies (24 atoms, 12 k-points, bands at 10 k-points): 26 s on 16 vCPUs (AMD EPYC).", "Together these used 30 vCPU-minutes."]}}